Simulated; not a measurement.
{"material": "amorphous Hf₉₄La₆ oxide", "family": "amorphous high-κ oxides", "design": {"base": "Hf", "second": "La", "second_percent": 6, "third": null, "third_percent": 0, "fourth": null, "fourth_percent": 0, "nitrogen": 0}, "nominal_atomic_percent": {"Hf": 31.65, "La": 2.02, "O": 66.33}, "method": "One cell of this glass, which learned potentials quenched from the melt and DFT then relaxed. One cell's values scatter about the glass's. Springs kept the hot anions from pairing. So fast a quench leaves more disorder than a real glass has, and the composition may really crystallise or unmix. VASP then calculated the cells in r²SCAN+rVV10 at one k-point, without spin. A cell counts as relaxed if no force is over 0.15 eV/Å. A learned potential proposes how the ions follow a strain or a field, and directions in which it slides are pinned. That can leave one cell's modulus a fifth too high. The moduli are Voigt's averages, an upper bound. Neighbours are counted within 1.32 times the cation's usual distance to its three nearest anions, and their means are over the cations. The mean bond length averages each kind of bond's median. The formation energy is from the elements' crystals and molecules, whose runs had their own cutoff and k-meshes, with no correction. The electrons' responses are plain r²SCAN's. The spectrum is of independent electrons on a finer mesh, with the empty bands raised by HSE06's shift. Tauc's line is fitted where α is 30,000 to 200,000 per cm, and no gap is given where it ends well below the cells' lowest transitions. The index is at 633 nm, from ε∞ in a finite field, with that spectrum's dispersion.", "check_against_measurements": {"summary": "Against measurements on dense films and bulk glasses of oxides and oxynitrides, this method's mean error, and its root-mean-square error in a change, were: density 1% low and 5% (45 cases); Young's modulus 18% low and 21% (29 cases); index 1% high and 3% (34 cases); dielectric constant κ 3% low and 37% (76 cases); Tauc gap 13% low and 23% (31 cases, and 1 with no value). Over amorphous materials of all sorts, they were 1% high and 2% for 50 bond lengths, and 1% high and 13% for 53 coordination numbers. No formation energy or thermal conductivity was compared.", "properties": {"density": {"bar": "met", "least_change_taken_as_resolved": "12%"}, "Young's modulus": {"bar": "missed, with an error in a change of 21% (23% among films), against a bar of 11% and 64% for predicting no change", "least_change_taken_as_resolved": "26%"}, "refractive index": {"bar": "missed, with an error in a change of 4.1% among films, against a bar of 3.5% and 19% for predicting no change", "least_change_taken_as_resolved": "7%"}, "dielectric constant κ": {"bar": "missed, with an error in a change of 37% (45% among films), against a bar of 15% and 90% for predicting no change", "least_change_taken_as_resolved": "57%"}, "Tauc gap": {"bar": "missed, with an error in a change of 23%, against a bar of 9% and 39% for predicting no change", "least_change_taken_as_resolved": "26%"}, "mean bond length": {"bar": "missed, with an error in a change of 2.7% among films, against a bar of 2% and 22% for predicting no change", "least_change_taken_as_resolved": "4%"}, "mean coordination number": {"bar": "missed, with an error in a change of 13% (15% among films), against a bar of 10% and 69% for predicting no change", "least_change_taken_as_resolved": "17%"}}}, "atoms_in_the_cell": {"Hf": 32, "La": 2, "O": 67}, "density_g_per_cm3": 9.272, "youngs_modulus_gpa": 151.124, "mean_coordination": 6.588, "mean_bond_length_angstrom": 2.145, "formation_energy_ev_per_atom": -3.715, "bulk_modulus_gpa": 140.053, "shear_modulus_gpa": 57.237, "failures": [], "structure_from_the_learned_potential": {"cubic_cell_side_angstrom": 10.84, "positions_angstrom": {"Hf": [[10.633, 9.94, 4.387], [9.27, 4.898, 2.213], [1.688, 4.122, 2.207], [3.836, 9.865, 8.904], [0.517, 5.547, 4.979], [6.64, 2.357, 5.162], [9.961, 2.578, 4.947], [4.269, 0.427, 5.235], [6.254, 1.479, 10.616], [5.836, 4.382, 8.294], [8.746, 9.027, 0.98], [6.917, 9.468, 6.269], [2.919, 0.784, 2.179], [3.668, 3.875, 5.232], [0.874, 3.703, 7.485], [6.291, 7.6, 8.922], [9.211, 6.264, 7.565], [0.475, 7.447, 2.175], [0.884, 6.221, 10.054], [6.792, 6.404, 1.356], [8.367, 7.638, 3.895], [5.299, 3.187, 2.35], [8.798, 1.455, 1.915], [3.553, 6.315, 7.301], [9.098, 1.193, 7.933], [1.089, 8.081, 7.064], [5.587, 9.339, 1.015], [3.868, 6.419, 0.26], [6.4, 5.693, 5.277], [0.718, 10.183, 10.555], [8.903, 3.831, 9.967], [1.443, 0.429, 7.618]], "La": [[2.929, 2.796, 10.041], [3.645, 8.025, 3.934]], "O": [[2.838, 6.612, 9.192], [7.925, 1.94, 9.511], [10.686, 0.265, 8.903], [7.18, 8.061, 10.723], [0.195, 5.434, 1.222], [4.933, 7.448, 1.707], [10.647, 8.399, 0.245], [1.8, 9.26, 8.699], [8.434, 2.089, 6.182], [2.594, 0.536, 4.12], [7.78, 4.853, 8.558], [10.17, 4.337, 6.196], [2.141, 2.265, 7.877], [0.658, 9.873, 6.225], [10.059, 6.375, 3.593], [4.415, 1.874, 1.015], [1.805, 5.962, 3.402], [8.083, 10.42, 7.629], [2.48, 0.427, 9.751], [0.042, 1.557, 6.483], [7.308, 10.703, 1.013], [1.638, 10.368, 1.414], [2.745, 4.775, 0.631], [2.047, 7.295, 0.839], [1.723, 2.314, 1.377], [8.768, 9.339, 5.061], [9.889, 5.483, 9.535], [5.519, 5.901, 9.861], [9.78, 8.946, 2.775], [4.198, 5.867, 5.223], [4.537, 8.344, 10.197], [10.737, 3.92, 3.478], [3.351, 3.448, 3.207], [4.236, 10.036, 2.189], [0.02, 7.317, 8.537], [4.583, 2.311, 5.951], [5.266, 4.996, 1.437], [8.279, 6.015, 5.751], [6.517, 3.965, 6.464], [5.215, 10.69, 10.196], [5.394, 1.506, 3.636], [9.603, 3.02, 1.052], [1.235, 8.602, 3.709], [10.485, 7.192, 5.969], [3.415, 10.815, 7.125], [7.903, 4.851, 0.653], [5.328, 2.849, 9.47], [7.157, 8.486, 2.366], [3.883, 4.344, 7.461], [6.363, 0.478, 5.836], [5.507, 9.086, 7.831], [1.588, 5.813, 6.797], [7.417, 5.791, 3.236], [7.972, 7.742, 7.878], [6.63, 7.728, 4.986], [5.654, 6.343, 7.339], [2.958, 8.0, 6.383], [5.717, 4.033, 4.171], [4.908, 9.44, 5.057], [6.994, 2.392, 1.406], [10.116, 0.903, 3.611], [8.28, 2.734, 3.664], [9.805, 0.021, 0.733], [10.129, 2.974, 8.599], [1.685, 3.707, 5.416], [8.935, 6.945, 1.561], [1.397, 4.453, 9.252]]}}, "structure_relaxed_by_dft": {"cubic_cell_side_angstrom": 10.814, "positions_angstrom": {"Hf": [[10.621, 9.915, 4.361], [9.228, 4.874, 2.226], [1.669, 4.104, 2.183], [3.823, 9.813, 8.875], [0.52, 5.542, 4.953], [6.63, 2.351, 5.159], [9.945, 2.577, 4.948], [4.261, 0.434, 5.236], [6.233, 1.474, 10.596], [5.82, 4.38, 8.273], [8.731, 9.0, 0.98], [6.898, 9.44, 6.243], [2.896, 0.773, 2.176], [3.659, 3.871, 5.214], [0.883, 3.706, 7.464], [6.293, 7.588, 8.898], [9.192, 6.221, 7.538], [0.486, 7.428, 2.171], [0.871, 6.221, 10.045], [6.774, 6.386, 1.333], [8.351, 7.615, 3.889], [5.281, 3.172, 2.345], [8.779, 1.449, 1.914], [3.545, 6.32, 7.273], [9.077, 1.187, 7.921], [1.075, 8.066, 7.033], [5.584, 9.325, 1.007], [3.859, 6.406, 0.256], [6.389, 5.68, 5.245], [0.715, 10.148, 10.538], [8.89, 3.809, 9.946], [1.433, 0.421, 7.607]], "La": [[2.928, 2.786, 10.006], [3.656, 8.002, 3.918]], "O": [[2.843, 6.603, 9.166], [7.904, 1.935, 9.486], [10.658, 0.269, 8.897], [7.172, 8.061, 10.693], [0.19, 5.434, 1.23], [4.933, 7.434, 1.698], [10.623, 8.345, 0.234], [1.78, 9.229, 8.675], [8.418, 2.085, 6.176], [2.571, 0.525, 4.122], [7.772, 4.837, 8.523], [10.142, 4.346, 6.192], [2.132, 2.256, 7.863], [0.634, 9.863, 6.212], [10.029, 6.35, 3.571], [4.408, 1.854, 1.012], [1.813, 5.934, 3.385], [8.055, 10.391, 7.62], [2.468, 0.404, 9.752], [0.049, 1.56, 6.47], [7.294, 10.69, 1.013], [1.603, 10.314, 1.455], [2.714, 4.771, 0.609], [2.059, 7.293, 0.844], [1.717, 2.297, 1.344], [8.738, 9.326, 5.039], [9.859, 5.474, 9.546], [5.549, 5.892, 9.866], [9.774, 8.911, 2.768], [4.192, 5.865, 5.205], [4.533, 8.315, 10.174], [10.725, 3.911, 3.473], [3.326, 3.413, 3.193], [4.22, 10.012, 2.18], [0.012, 7.275, 8.493], [4.571, 2.314, 5.948], [5.234, 4.978, 1.439], [8.27, 6.012, 5.708], [6.508, 3.963, 6.448], [5.209, 10.66, 10.15], [5.387, 1.491, 3.635], [9.597, 3.015, 1.055], [1.246, 8.552, 3.731], [10.454, 7.186, 5.924], [3.405, 10.79, 7.114], [7.884, 4.834, 0.653], [5.314, 2.857, 9.46], [7.139, 8.482, 2.36], [3.868, 4.34, 7.444], [6.338, 0.49, 5.857], [5.49, 9.058, 7.805], [1.595, 5.818, 6.757], [7.385, 5.769, 3.226], [7.949, 7.715, 7.827], [6.596, 7.701, 4.96], [5.638, 6.323, 7.336], [2.958, 8.01, 6.367], [5.684, 4.015, 4.163], [4.916, 9.426, 5.056], [6.983, 2.4, 1.406], [10.084, 0.905, 3.601], [8.268, 2.761, 3.659], [9.788, 0.016, 0.73], [10.112, 2.97, 8.575], [1.673, 3.696, 5.407], [8.886, 6.928, 1.571], [1.391, 4.467, 9.219]]}}, "run_times": ["melt and quench on the learned potential PET-MAD-S 1.6 (with VASP's single points, to correct its pressure), 6 runs (101 atoms): 5,408 to 8,003 s each on 4 vCPUs (AMD EPYC, Intel Xeon).", "r²SCAN+rVV10 relaxation in VASP, 6 runs (101 atoms): 375 to 3,070 s each on 16 vCPUs (AMD EPYC, Intel Xeon).", "r²SCAN response to a field in VASP, 4 runs (101 atoms): 1,286 to 3,532 s each on 16 vCPUs (AMD EPYC, Intel Xeon).", "r²SCAN+rVV10 force constants in VASP, 4 runs (101 atoms): 771 to 1,307 s each on 16 vCPUs (AMD EPYC, Intel Xeon).", "r²SCAN+rVV10 elastic constants in VASP, with no result: 1,615 s on 16 vCPUs (AMD EPYC).", "HSE06 levels in VASP, 4 runs (101 atoms): 266 to 381 s each on 16 vCPUs (AMD EPYC, Intel Xeon).", "r²SCAN optical spectrum in VASP, 4 runs (101 atoms): 659 to 1,231 s each on 16 vCPUs (AMD EPYC, Intel Xeon).", "r²SCAN+rVV10 elastic constants in VASP, 5 runs (101 atoms): 1,095 to 2,340 s each on 16 vCPUs (AMD EPYC, Intel Xeon)."]}